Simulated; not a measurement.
{"formula": "Ba2Cu2FeF11", "space_group": "P3_2", "property": "electric field gradients and quadrupole couplings", "method": {"name": "r²SCAN+U (U = 3 eV on Cu and 2.5 eV on Fe)", "program": "dft", "known_error": "In our tests on 74 crystals, none a known magnet or with a U, 83 quadrupole couplings lay typically 10% from the measured ones, but small ones can be far off, and in four salts with nearly degenerate d orbitals Fe's Mössbauer splittings were mostly 1.6 to 3 times too large."}, "notes": ["The gradients are for atoms at rest. Vzz is the tensor's principal value of largest size. A coupling is the size of eQVzz/h, for the isotope's tabulated quadrupole moment Q (Stone, IAEA, INDC(NDS)-0833, 2021). A site's number counts its element's sites in the structure's order.", "The gradients are those of the magnetic state, whose order, uneven filling of the orbitals or slight distortion can give a site a gradient or an asymmetry that the structure's symmetry forbids. Where it makes a site's atoms differ, the largest is given. An NQR line leaves out the hyperfine field of that order, which would split it.", "The remaining notes are on the crystal's structure and ground state.", "In our tests on five chlorides and bromides, the gap in r²SCAN with a U was up to 1.5 eV too narrow. We have tested no fluoride, whose gap may be several eV too narrow.", "r²SCAN+U can choose the wrong magnetic order, or give one to a crystal that really has none.", "Where Cu is beyond divalent, the gap and the moments can be false: r²SCAN with a U gave both to LaCuO₃, whose films are paramagnetic metals (Wang et al., arXiv:2504.07369, 2025)."], "caution": "Some of these results are doubtful; see the notes after them.", "values": {"sites": {"Ba1": {"Vzz_1e21_V_per_m2": 8.06, "asymmetry": 0.53, "isotope": "137Ba", "quadrupole_coupling_size_MHz": 46.0, "highest_NQR_line_MHz": 24.1}, "Ba2": {"Vzz_1e21_V_per_m2": 5.44, "asymmetry": 0.78, "isotope": "137Ba", "quadrupole_coupling_size_MHz": 31.0, "highest_NQR_line_MHz": 17.0}, "Cu1": {"Vzz_1e21_V_per_m2": -20.2, "asymmetry": 0.07, "Vzz_axis": "at 88° to its shortest bond (to F)", "isotope": "63Cu", "quadrupole_coupling_size_MHz": 108, "highest_NQR_line_MHz": 53.9}, "Cu2": {"Vzz_1e21_V_per_m2": -20.9, "asymmetry": 0.52, "Vzz_axis": "at 85° to its shortest bond (to F)", "isotope": "63Cu", "quadrupole_coupling_size_MHz": 111, "highest_NQR_line_MHz": 58.0}, "Fe": {"Vzz_1e21_V_per_m2": 2.15, "asymmetry": 0.56}, "F1": {"Vzz_1e21_V_per_m2": 6.48, "asymmetry": 0.39}, "F2": {"Vzz_1e21_V_per_m2": 8.88, "asymmetry": 0.15}, "F3": {"Vzz_1e21_V_per_m2": 5.72, "asymmetry": 0.16}, "F4": {"Vzz_1e21_V_per_m2": 9.87, "asymmetry": 0.88}, "F5": {"Vzz_1e21_V_per_m2": 5.42, "asymmetry": 0.32}, "F6": {"Vzz_1e21_V_per_m2": 4.56, "asymmetry": 0.2}, "F7": {"Vzz_1e21_V_per_m2": -7.79, "asymmetry": 0.95}, "F8": {"Vzz_1e21_V_per_m2": 8.7, "asymmetry": 0.08}, "F9": {"Vzz_1e21_V_per_m2": 5.19, "asymmetry": 0.17}, "F10": {"Vzz_1e21_V_per_m2": -7.03, "asymmetry": 0.83}, "F11": {"Vzz_1e21_V_per_m2": 8.06, "asymmetry": 0.1}}}, "structure": {"cell": {"a": 7.421, "c": 14.041}, "sites": [["Ba", "3a", -0.0019, 0.1656, 0], ["Ba", "3a", 0.5233, 0.2088, 0.8075], ["Cu", "3a", 0.0952, 0.4564, 0.755], ["Cu", "3a", 0.3275, 0.3102, 0.5853], ["Fe", "3a", 0.1681, 0.5088, 0.2689], ["F", "3a", 0.0309, 0.3929, 0.1523], ["F", "3a", 0.0481, 0.176, 0.5454], ["F", "3a", 0.0594, 0.6068, 0.593], ["F", "3a", 0.0819, 0.746, 0.05], ["F", "3a", 0.2011, 0.5386, 0.9031], ["F", "3a", 0.2442, 0.006, 0.6599], ["F", "3a", 0.2646, 0.5918, 0.401], ["F", "3a", 0.3044, 0.1159, 0.1272], ["F", "3a", 0.4163, 0.3722, 0.9636], ["F", "3a", 0.4275, 0.3473, 0.4523], ["F", "3a", 0.5908, 0.1949, 0.2946]], "relaxed_in": "r²SCAN+U (U = 3 eV on Cu and 2.5 eV on Fe)", "starting_structure": "a guess, made by putting other elements into another crystal's structure, and relaxing or resizing it with learned potentials"}, "ground_state": {"method": "r²SCAN+U", "program": "dft", "energy_above_hull_meV_per_atom": 2, "magnetic_order": "antiferromagnetic", "kind_of_order_is_decided_in_this_method": false}, "notes_on_the_results": {"notes": ["By Löwdin's projections, Cu1's d orbitals hold 9.17 electrons, and dxy + dx²−y² − (dxz + dyz)/2 − dz² is −0.76, with z along the axis of Vzz; Cu2's d orbitals hold 9.17 electrons, and dxy + dx²−y² − (dxz + dyz)/2 − dz² is −0.74, with z along the axis of Vzz. These counts move charge from anions to cations, so they compare only between sites with like neighbours, and to about 0.03 electron. A positive imbalance makes Vzz more positive, but uneven p orbitals, which aren't counted, often outweigh it.", "Where the asymmetry is near 1, Vzz's sign and axis say little.", "The remaining notes are on the crystal's structure and ground state.", "The magnetic order is undecided, since the lowest states are too close to rank with confidence.", "The electrons with a U may settle in several states, and this is the lowest that a search found in this cell."]}, "run_times": {"this_property": ["r²SCAN+U single point with electric field gradients (96 atoms, 36 k-points, spin-polarised): 7.0 min on 16 vCPUs (AMD EPYC).", "r²SCAN+U single point (96 atoms, 36 k-points, spin-polarised): 23 min on 16 vCPUs (Intel Xeon).", "Together these used 8.0 vCPU-hours."]}}